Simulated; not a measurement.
{"formula": "DyFe3(BO3)4", "space_group": "P3_121", "property": "band gap", "method": {"name": "HSE06, without phonons or spin–orbit coupling", "program": "our DFT code", "known_error": "In our tests on 44 magnetic insulators of 3d metals, HSE06 missed the measured gap, mostly an edge of absorption, by 0.7 eV on average, and was usually too wide."}, "notes": ["Whether the gap is direct is judged in the zone of the magnetic cell, which is twice as large as the crystal's primitive cell and folds its bands.", "Real 4f levels can lie within the gap, and absorb light below it.", "Excitations within a partly filled d shell can absorb light far below this gap.", "The remaining notes are on the crystal's structure and ground state.", "Dy is calculated as trivalent, with its 4f electrons held in the core, so their moment and levels are left out. Its PAW file is pslibrary's, regenerated with an added f projector that was set by agreement with VASP.", "r²SCAN+U can choose the wrong magnetic order, or give one to a crystal that really has none."], "values": {"band_gap_eV": 3.77, "gap_type": "direct", "least_direct_gap_eV": 3.77, "sizes_of_the_largest_moments_within_atomic_spheres_μB": {"Fe": 4.08}}, "measured": ["Measured: ordered moment 4.5 μB (P3_121, for Fe, 1.5 K, neutron diffraction).", "Measured: ordered moment 4.5 μB (powder, for Fe, 3 K, neutron diffraction).", "Measured: ordered moment 4.5 μB (for Fe, low temperature, neutron diffraction)."], "structure": {"cell": {"a": 9.523, "c": 7.568}, "sites": [["Dy", "3a", 0.336, 0, "1/3"], ["Fe", "3a", 0.8833, 0, "1/3"], ["Fe", "6c", 0.2102, 0.6629, 0.9861], ["B", "3b", 0.3317, 0, "5/6"], ["B", "3b", 0.7786, 0, "5/6"], ["B", "6c", 0.1282, 0.6784, 0.4818], ["O", "3b", 0.1877, 0, "5/6"], ["O", "3b", 0.9224, 0, "5/6"], ["O", "6c", 0.0038, 0.5301, 0.8531], ["O", "6c", 0.1234, 0.818, 0.5105], ["O", "6c", 0.1453, 0.4747, 0.1556], ["O", "6c", 0.1474, 0.7856, 0.1468], ["O", "6c", 0.2809, 0.7009, 0.4515]], "relaxed_in": "r²SCAN+U (U = 2.5 eV on Fe)", "starting_structure": "a calculated one from the Materials Project"}, "ground_state": {"method": "r²SCAN+U", "program": "our DFT code", "energy_above_hull_meV_per_atom": 19, "band_gap_eV": 2.69, "magnetic_order_without_4f_moments": "antiferromagnetic"}, "run_times": {"this_property": ["Our DFT code, HSE06 single point with band energies (120 atoms, 9 k-points, bands at 2 k-points, spin-polarised): 34 min on 32 vCPUs (Intel Xeon)."]}}